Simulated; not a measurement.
{"formula": "TlBa2PrCu2O7", "space_group": "P4/mmm", "property": "surface energy and band edges", "of": {"face": "(1 0 1)", "termination": "half a plane of O, with CuO at 0.48 Å beneath it as cut"}, "method": {"name": "r²SCAN on a slab", "program": "our DFT code"}, "notes": ["The cut leaves half of one plane on each side, and a face that ends in a whole plane can have very different values.", "The cut breaks 13.6 Ba–O (2.58 to 2.94 Å), 3.9 Cu–O (1.95 Å), 3.9 Pr–O (2.49 Å) and 3.9 Tl–O (2.75 Å) bonds per nm², for the two new faces together.", "The slab is bare and stoichiometric. A learned potential (PET-OMat) chose its cut and starting positions, from which r²SCAN relaxed it, with its middle held.", "The values leave out spin–orbit coupling.", "The remaining notes are on the crystal's structure and ground state.", "Pr is calculated as trivalent, with its 4f electrons held in the core, so their moment and levels are left out. Its PAW file is pslibrary's, regenerated with an added f projector that was set by agreement with VASP.", "Pr's filled 4f level can really lie above the anions' bands, and narrow the gap greatly.", "The ground state's values with spin–orbit coupling are our DFT code's without it, plus the changes that VASP finds in r²SCAN, since our DFT code can't add it with our PAW files that hold 4f electrons in the core.", "r²SCAN can choose the wrong magnetic order, or give one to a crystal that really has none."], "caution": "Some of these results are doubtful; see the notes after them.", "structure": {"cell": {"a": 3.892, "c": 12.68}, "sites": [["Tl", "1a", 0, 0, 0], ["Ba", "2h", 0.5, 0.5, 0.2034], ["Pr", "1d", 0.5, 0.5, 0.5], ["Cu", "2g", 0, 0, 0.3638], ["O", "1c", 0.5, 0.5, 0], ["O", "2g", 0, 0, 0.1636], ["O", "4i", 0, 0.5, 0.3771]], "relaxed_in": "r²SCAN", "starting_structure": "a calculated one from the Open Quantum Materials Database", "slab": {"atoms": 130, "thickness_A": 18.6, "surface_cell": {"a": 7.78, "b": 13.82, "gamma": 73.6}}}, "values": {"surface_energy_J_per_m2": null, "ionisation_energy_eV": null, "electron_affinity_eV": null}, "ground_state": {"method": "r²SCAN", "program": "our DFT code", "energy_above_hull_meV_per_atom": 0, "magnetic_order_without_4f_moments": "antiferromagnetic"}, "notes_on_the_results": {"notes": ["More than 3.5 Å below the face, neighbouring atoms move 0.7 Å against each other as the slab relaxes, so it may no longer be a piece of this crystal. So its figures are unreliable, and none is given as a value.", "The remaining notes are on the crystal's structure and ground state.", "Without a U, the gap in r²SCAN of a compound with moments on an open d shell can be several times too narrow."], "on_the_method": {"known_error": "None applies, since it gives no value."}}, "run_times": {"this_property": ["The learned potential PET-OMat, first guess at the structure, which DFT may not use (26 atoms): 8 s on 4 vCPUs (Intel Xeon).", "The learned potential PET-OMat, screening and relaxations of candidate slabs, 7 runs: from 11 s (at most 96 atoms) to 6.1 min (at most 200 atoms, 9 faces) on 16 vCPUs, summing to 15 min.", "Our DFT code, r²SCAN relaxation in a fixed cell, 9 runs (spin-polarised, cell with vacuum): from 1.8 min (78 atoms, 6 k-points, 7 steps) to 24 min (156 atoms, 15 k-points, 9 steps) on 16 vCPUs, summing to 81 min.", "Our DFT code, r²SCAN relaxation in a fixed cell (130 atoms, 15 k-points, spin-polarised, cell with vacuum, 6 steps): 11 min on 32 vCPUs (Intel Xeon).", "Our DFT code, r²SCAN single point, 23 runs (spin-polarised): from 31 s (26 atoms, 108 k-points) to 27 min (156 atoms, 28 k-points, cell with vacuum) on 16 vCPUs, summing to 2.4 h.", "Our DFT code, r²SCAN single point, 4 runs (130 atoms, spin-polarised, cell with vacuum): from 6.3 min to 16 min (both of those: 28 k-points) on 32 vCPUs (AMD EPYC), summing to 43 min.", "Our DFT code, r²SCAN single point with band energies, 3 runs (spin-polarised): from 31 s (26 atoms, 64 k-points, bands at 1 k-point) to 10 min (130 atoms, 12 k-points, bands at 14 k-points, cell with vacuum) on 16 vCPUs, summing to 16 min.", "Our DFT code, r²SCAN single point with band energies (26 atoms, 16 k-points, bands at 1 k-point, spin-polarised): 33 s on 4 vCPUs (Intel Xeon).", "Our DFT code, HSE06 single point with band energies (26 atoms, 16 k-points, bands at 1 k-point, spin-polarised): 6.5 min on 16 vCPUs (Intel Xeon).", "Our DFT code, HSE06 single point, with its SCF unconverged (78 atoms, 6 k-points, spin-polarised, cell with vacuum): 27 min on 32 vCPUs (Intel Xeon).", "Our DFT code, HSE06 single point, unfinished (78 atoms, 6 k-points, spin-polarised, cell with vacuum): 20 h on 32 vCPUs (Intel Xeon).", "Together these used 753 vCPU-hours.", "These runs were for 7 cuts of its faces together."]}}